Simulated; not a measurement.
{"series": "Scattering at Mo3Si(100), ending in Mo and Si, under a thin layer or a sheet", "what_changes": "the layer", "about": "These values are gathered from the members' own records, and the series may have further members that aren't given here. A pair of members is compared in the methods that have both. The methods disagree on it if two put it in opposite orders, each by more than any stated margin, and it's otherwise too close to tell if one is within that margin. Signs are counted likewise. A percentage is null where the mean size is within the margin. Agreement between methods doesn't show that they're right.", "quantities": [{"quantity": "drift_lost", "methods_and_checks": ["Plane-wave PAW DFT in the DFT code gave the probabilities with which the face reflects each Bloch state at the Fermi level of a half-infinite crystal into each other one. Boltzmann's equation then gave what that costs a current along the face, with the crystal's own band velocities and one mean free path for all states. Nothing is fitted. Structures were relaxed in r²SCAN (with rVV10 under a sheet), in cells about 1 nm wide, but for steps and ordered layers. A learned potential first relaxed any defects and roughness, and annealed or melted any cover that was laid at random, which may have ordered. All methods share those structures. Faces and their endings were chosen by their geometry, and not by their energies. drift_lost is 0 for a face that keeps every electron's velocity along it, and 1 for a diffuse one, and it passes 1 where electrons are turned back. One minus it is the specularity that gives a thick film the same resistivity under Fuchs' boundary condition on this crystal's own Fermi surface. That isn't the one that the free-electron formula would fit, nor the share that keeps its wavevector. The added resistivity times the thickness is for one such face on a film that is much thicker than the mean free path, and doesn't depend on that path. Both are means over the current's directions in the face, unless one is named. A point defect's cross-section is the rise in drift_lost over the flat bare face's, times the area for each defect. The atoms are frozen. Left out are roughness on scales beyond the cell, any conduction by surface states or by a covering layer itself, collisions while an electron lingers at the face, and a thin film's own quantised bands. This method missed its lab check. The main method differed from 14 measured rises in resistivity of thin single-crystal films, of 6 elemental metals, by a factor of 1.8 on average (all too low), with a guessed roughness or cover and the other face diffuse. In the one magnet it was over fourfold too low. It differed from 12 measured effects of covering or roughening a face by a factor of 2.0 on average, and on differences between one metal's covers did hardly better than predicting none. Nearly all of those measurements are from one laboratory. No compound has a firm check. Earlier calculations of scattering at faces missed too. For adsorbates in eight small cells, a cutoff of 570 eV, a thicker slab and a denser self-consistent mesh each moved drift_lost by at most 1.5%, four times the summed k-points by at most 3% (but one bare face's by 7%), and a deeper and finer relaxation by at most 6%. Cells 1.5 times as wide moved it by at most 3% for four rough faces and by +13% for an oxidised one, and raised four lone adsorbates' cross-sections by 0 to 23%. A smearing of 0.2 eV can itself change a face's reflections. Quantum wave packets, in tight-binding models fitted to DFT, were run on wide unrelaxed films 4 to 10 nm thick, with a lifetime of 15 fs. Their rise over the bulk's resistivity was the following multiple of this model's for the same finite film: 1.07 to 1.4 for rough Cu(111) and Cu(100), 1.4 to 1.6 for rough Rh(111), 1.6 to 2.4 for rough Mo(100), 0.8 to 0.9 for flat Cu(111), 1.2 to 1.3 for flat Rh(111), and 1.6 to 1.9 for flat Mo(100). On flat Cu(100) they gave a rise of 2 to 4%, where this model gives under 0.5%."], "members": [{"member": "flat and bare", "r²SCAN": 0.107, "PBEsol": 0.119, "LAK": 0.1}, {"member": "a thin quenched layer of Al2O3", "note": "Its two samples' drift_lost differs by 0.06.", "r²SCAN": 0.553, "PBEsol": 0.568, "LAK": 0.536}, {"member": "a thin quenched layer of SiO2", "r²SCAN": 0.521, "PBEsol": 0.541, "LAK": 0.51}, {"member": "a thin quenched layer of TiN", "note": "So thin a layer of TiN can crystallise as it cools, and its scattering then hangs on how its count of atoms fits the cell. Sample 1 of the layer is at least partly crystalline: in its most ordered slice of 16 heavy atoms, the strongest Bragg peak off the normal is 0.92 of the way from that of random places to a lattice's.", "r²SCAN": 0.751, "PBEsol": 0.762, "LAK": 0.746}], "agreement": {"margin": 0.02, "all methods": {"on_each_member's_sign": {"agree": 4, "disagree": 0}, "on_each_pair's_order": {"agree": 6, "disagree": 0}}, "PBEsol against r²SCAN": {"on_each_member's_sign": {"agree": 4, "disagree": 0}, "on_each_pair's_order": {"agree": 6, "disagree": 0}, "mean_difference": 0.0145, "mean_absolute_difference_as_percent_of_the_mean_size": 3.0, "mean_absolute_difference_in_changes_between_members_as_percent_of_their_mean_size": 1.5}, "LAK against r²SCAN": {"on_each_member's_sign": {"agree": 4, "disagree": 0}, "on_each_pair's_order": {"agree": 6, "disagree": 0}, "mean_difference": -0.01, "mean_absolute_difference_as_percent_of_the_mean_size": 2.1, "mean_absolute_difference_in_changes_between_members_as_percent_of_their_mean_size": 2.0}}}]}